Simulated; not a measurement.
{"material": "amorphous Zn₀.₆Mg₀.₄O₁ on 4H-SiC", "family": "amorphous insulators on GaN and silicon carbide", "design": {"channel": "4H-SiC", "host": "Zn", "guest": "Mg", "share": 0.4, "nitrogen": 0}, "what": "one cell of amorphous Zn₀.₆Mg₀.₄O₁", "formula": "Mg28Zn42O70", "method": "Quenched from the melt with the learned potential PET-MAD, which also gave the vibrations, and relaxed with its cell in r²SCAN (our DFT code). The gap with vibrations is from one snapshot, so its difference from the gap at rest is noisy. A gap is at Γ. It passes over one filled level for every 20 anions, and up to as many empty ones that are spread over fewer than ten atoms. The optical permittivity is from r²SCAN in VASP.", "check_against_measurements": {"summary": "Barriers for holes were compared with 18 photoemission values from three groups, mostly of simple oxides on GaN. A change of insulator within one group's values was 0.63 eV off, against 1.03 eV for predicting no change, but among the metal oxides alone it was hardly better than predicting no change. Barriers for electrons failed the same check (1.6 eV off, no better than no change), and oxynitrides, the interface's own dipole and the other properties are unchecked.", "properties": {"barrier for holes": {"bar": "missed, with an error in a change of 0.63 eV, where 0.5 was allowed and predicting no change gives 1.03", "least_change_taken_as_resolved": "0.65 eV"}}, "failed": {"barrier for electrons": "an error in a change of 1.63 eV, against a bar of 0.50 and 1.60 for predicting no change"}}, "known_limit": "Against 12 measured cases on GaN and SiC, ten of this method's conduction edges were within about 0.8 eV, as often high as low. MgO's was about 3 eV too low, and that of an oxide of Al and Ti 1.5 eV too high. So a change in the barrier for electrons between insulators was no better than predicting none.", "caveats": ["By our own rule, a cell is partly crystallised if its cations' strongest Bragg peak is over half a perfect crystal's. Glassy ones have 0.15 to 0.4 of it, and some lie between.", "The hybrid's gaps of these glasses can miss those of real films by about 2 eV either way. Silica's is 9.9 eV against a measured 8.9 (Afanas'ev and Stesmans, 2000), and MgO's barriers on GaN are 2.3 eV for holes and 0.1 for electrons, against a measured 1.2 and 2.8 (Supardan and colleagues, 2019)."], "quench_ps": 14.7, "partly_crystallised": false, "density_g_cm3": 4.281, "optical_permittivity_zz": 3.495, "gap_ev": {"r2scan": 1.793, "hse06": 2.931, "dielectric_dependent_pbe0": 3.997, "dielectric_dependent_pbe0_with_vibrations": 3.776}, "cations": {"Mg": {"anions_around": 4.357, "median_bond_angstrom": 2.001}, "Zn": {"anions_around": 3.833, "median_bond_angstrom": 1.975}}, "largest_force_left_ev_angstrom": 0.021, "structure_from_learned_potential": {"lattice_angstrom": [[12.094, 0.0, 0.0], [0.0, 12.094, 0.0], [0.0, 0.0, 12.094]], "sites_fractional": [["O", 0.2186, 0.674, 0.4906], ["O", 0.3653, 0.0652, 0.8854], ["O", 0.7497, 0.0259, 0.1792], ["Zn", 0.5468, 0.7952, 0.168], ["O", 0.6262, 0.0008, 0.7634], ["Zn", 0.824, 0.9282, 0.0769], ["O", 0.8563, 0.5095, 0.7039], ["O", 0.4835, 0.2817, 0.4594], ["O", 0.7735, 0.8622, 0.418], ["O", 0.2506, 0.308, 0.8232], ["Zn", 0.6754, 0.6736, 0.992], ["O", 0.3422, 0.0542, 0.4042], ["Zn", 0.3223, 0.2819, 0.6615], ["Mg", 0.1162, 0.8053, 0.5103], ["Mg", 0.1467, 0.346, 0.5077], ["Zn", 0.214, 0.039, 0.8698], ["Zn", 0.5969, 0.8386, 0.7179], ["Mg", 0.2862, 0.8191, 0.7276], ["Zn", 0.8183, 0.9727, 0.3115], ["Zn", 0.5383, 0.5616, 0.2462], ["Zn", 0.0805, 0.8959, 0.2298], ["Zn", 0.9443, 0.3725, 0.3838], ["Zn", 0.8815, 0.628, 0.5859], ["O", 0.4382, 0.6105, 0.9212], ["Zn", 0.0178, 0.1633, 0.2865], ["Zn", 0.8355, 0.7989, 0.8582], ["Mg", 0.3844, 0.6058, 0.0891], ["O", 0.108, 0.0683, 0.7523], ["Mg", 0.9823, 0.1001, 0.9938], ["O", 0.1071, 0.5607, 0.8345], ["Zn", 0.4151, 0.4266, 0.4223], ["Mg", 0.6903, 0.0368, 0.9072], ["O", 0.6373, 0.4474, 0.3073], ["O", 0.3166, 0.3447, 0.3186], ["O", 0.9766, 0.7113, 0.4838], ["O", 0.3101, 0.2225, 0.0567], ["Mg", 0.1713, 0.6609, 0.1644], ["O", 0.6781, 0.5165, 0.9084], ["O", 0.5669, 0.9218, 0.2591], ["Zn", 0.7484, 0.377, 0.2214], ["O", 0.5856, 0.5565, 0.6937], ["O", 0.8711, 0.9692, 0.6385], ["Zn", 0.488, 0.7719, 0.9064], ["O", 0.2595, 0.4255, 0.6061], ["O", 0.1268, 0.3909, 0.1026], ["O", 0.9341, 0.4467, 0.97], ["O", 0.9045, 0.4008, 0.2295], ["O", 0.4469, 0.8464, 0.7727], ["O", 0.4375, 0.5609, 0.4865], ["O", 0.5964, 0.6744, 0.3516], ["Zn", 0.782, 0.4231, 0.9806], ["Zn", 0.1688, 0.3956, 0.2593], ["Mg", 0.308, 0.7365, 0.3692], ["Zn", 0.8884, 0.7617, 0.3612], ["O", 0.3199, 0.9736, 0.6526], ["O", 0.8995, 0.0943, 0.3852], ["Zn", 0.1093, 0.8579, 0.9713], ["Mg", 0.7237, 0.6142, 0.7595], ["Mg", 0.896, 0.7233, 0.134], ["O", 0.4274, 0.8406, 0.414], ["Mg", 0.4469, 0.0238, 0.7509], ["Mg", 0.3913, 0.2311, 0.8759], ["Zn", 0.1958, 0.0707, 0.6128], ["O", 0.7254, 0.2308, 0.2985], ["Zn", 0.5926, 0.0665, 0.1847], ["Zn", 0.0868, 0.2236, 0.7894], ["O", 0.1275, 0.0552, 0.2471], ["O", 0.0404, 0.3534, 0.7147], ["O", 0.1228, 0.8162, 0.6709], ["Mg", 0.5813, 0.6287, 0.527], ["Mg", 0.4379, 0.0095, 0.017], ["O", 0.7288, 0.3067, 0.071], ["O", 0.6193, 0.7906, 0.5695], ["O", 0.3409, 0.7026, 0.2125], ["Mg", 0.5984, 0.8289, 0.4035], ["Mg", 0.779, 0.1912, 0.442], ["O", 0.8404, 0.3275, 0.5], ["Mg", 0.5974, 0.4112, 0.7866], ["Mg", 0.5813, 0.2466, 0.0411], ["O", 0.9206, 0.8666, 0.2172], ["O", 0.1573, 0.8173, 0.1155], ["O", 0.6555, 0.7486, 0.8474], ["O", 0.5813, 0.0856, 0.0128], ["O", 0.3142, 0.6457, 0.7235], ["O", 0.8261, 0.7359, 0.7019], ["Zn", 0.3145, 0.8388, 0.1216], ["Zn", 0.1911, 0.0008, 0.3833], ["O", 0.0279, 0.4622, 0.5005], ["Zn", 0.4134, 0.9627, 0.2944], ["O", 0.7423, 0.5686, 0.5109], ["O", 0.7989, 0.7764, 0.0196], ["Mg", 0.5603, 0.224, 0.5957], ["Mg", 0.2696, 0.6366, 0.8869], ["O", 0.4591, 0.8484, 0.0375], ["O", 0.9507, 0.1773, 0.1378], ["Zn", 0.7267, 0.0418, 0.6481], ["Zn", 0.9628, 0.4673, 0.8164], ["Zn", 0.7966, 0.1775, 0.1623], ["Zn", 0.0929, 0.5927, 0.4387], ["Mg", 0.9319, 0.3973, 0.6104], ["O", 0.4442, 0.1943, 0.7101], ["O", 0.0843, 0.2914, 0.3589], ["Mg", 0.3857, 0.3158, 0.1692], ["Mg", 0.3385, 0.2112, 0.4195], ["O", 0.0174, 0.6327, 0.1008], ["Zn", 0.9801, 0.3257, 0.0805], ["Mg", 0.7271, 0.5804, 0.3516], ["Zn", 0.086, 0.7189, 0.7895], ["Mg", 0.088, 0.5253, 0.0065], ["Zn", 0.524, 0.4808, 0.988], ["O", 0.5188, 0.3344, 0.9148], ["O", 0.2316, 0.2115, 0.546], ["O", 0.8475, 0.6401, 0.2665], ["Zn", 0.5771, 0.2835, 0.3284], ["O", 0.2367, 0.5868, 0.0339], ["Mg", 0.0154, 0.9296, 0.7242], ["O", 0.0451, 0.238, 0.94], ["Zn", 0.1901, 0.2971, 0.9863], ["O", 0.0984, 0.9825, 0.5171], ["Zn", 0.3782, 0.9366, 0.5189], ["O", 0.2219, 0.792, 0.8761], ["O", 0.8427, 0.0227, 0.9507], ["O", 0.1269, 0.5521, 0.2873], ["O", 0.9893, 0.8359, 0.8602], ["O", 0.1734, 0.8409, 0.3546], ["Zn", 0.9753, 0.5421, 0.2253], ["O", 0.5743, 0.6523, 0.1105], ["Zn", 0.7817, 0.8312, 0.5784], ["O", 0.669, 0.1211, 0.533], ["Mg", 0.3068, 0.5785, 0.5778], ["O", 0.4544, 0.4631, 0.1341], ["Mg", 0.2221, 0.0886, 0.1185], ["Zn", 0.1809, 0.4422, 0.7461], ["O", 0.3483, 0.996, 0.1532], ["O", 0.6535, 0.3308, 0.6665], ["Zn", 0.9488, 0.0209, 0.511], ["Zn", 0.7192, 0.4244, 0.5673], ["O", 0.5171, 0.2162, 0.1926], ["O", 0.1263, 0.0216, 0.9996], ["Zn", 0.4612, 0.6159, 0.7559]]}, "structure_after_r2scan": {"lattice_angstrom": [[12.189, -0.299, -0.036], [-0.299, 11.947, 0.056], [-0.036, 0.056, 12.118]], "sites_fractional": [["O", 0.2205, 0.6751, 0.4915], ["O", 0.3668, 0.0652, 0.8872], ["O", 0.752, 0.0204, 0.1763], ["Zn", 0.5404, 0.8041, 0.1701], ["O", 0.6234, 0.011, 0.7622], ["Zn", 0.8149, 0.9177, 0.0826], ["O", 0.86, 0.5084, 0.7013], ["O", 0.4857, 0.2864, 0.4587], ["O", 0.7782, 0.8589, 0.4177], ["O", 0.2472, 0.308, 0.822], ["Zn", 0.674, 0.6787, 0.9942], ["O", 0.3448, 0.055, 0.4055], ["Zn", 0.3217, 0.2857, 0.6618], ["Mg", 0.1182, 0.8038, 0.5094], ["Mg", 0.1477, 0.3402, 0.5059], ["Zn", 0.2155, 0.0301, 0.8696], ["Zn", 0.5954, 0.8461, 0.7165], ["Mg", 0.2862, 0.8178, 0.7266], ["Zn", 0.8233, 0.9707, 0.3082], ["Zn", 0.5449, 0.5634, 0.2412], ["Zn", 0.0842, 0.8945, 0.2298], ["Zn", 0.9473, 0.3645, 0.3841], ["Zn", 0.8823, 0.6348, 0.5919], ["O", 0.4375, 0.6138, 0.921], ["Zn", 0.0183, 0.1602, 0.2798], ["Zn", 0.8337, 0.8242, 0.8661], ["Mg", 0.385, 0.6107, 0.0901], ["O", 0.1125, 0.0628, 0.7508], ["Mg", 0.9811, 0.0866, 0.9894], ["O", 0.1081, 0.557, 0.8349], ["Zn", 0.4159, 0.43, 0.4207], ["Mg", 0.6873, 0.0337, 0.9081], ["O", 0.6411, 0.447, 0.301], ["O", 0.3177, 0.3452, 0.3169], ["O", 0.9798, 0.706, 0.4829], ["O", 0.3075, 0.2247, 0.0522], ["Mg", 0.172, 0.6581, 0.1645], ["O", 0.6795, 0.525, 0.9118], ["O", 0.5653, 0.9294, 0.2636], ["Zn", 0.75, 0.3755, 0.2218], ["O", 0.5847, 0.5622, 0.7014], ["O", 0.8709, 0.9781, 0.6389], ["Zn", 0.4915, 0.7782, 0.9082], ["O", 0.2556, 0.4241, 0.6074], ["O", 0.1255, 0.3857, 0.1005], ["O", 0.9343, 0.4397, 0.9678], ["O", 0.9059, 0.3866, 0.2295], ["O", 0.4479, 0.8466, 0.7724], ["O", 0.4389, 0.5599, 0.4952], ["O", 0.5992, 0.6733, 0.3525], ["Zn", 0.7824, 0.433, 0.9811], ["Zn", 0.1699, 0.3934, 0.2572], ["Mg", 0.3058, 0.74, 0.3674], ["Zn", 0.8915, 0.7605, 0.3635], ["O", 0.3227, 0.9726, 0.6512], ["O", 0.8965, 0.0996, 0.3844], ["Zn", 0.1069, 0.8509, 0.9715], ["Mg", 0.7241, 0.6257, 0.7655], ["Mg", 0.9033, 0.718, 0.1385], ["O", 0.429, 0.8421, 0.4156], ["Mg", 0.4471, 0.0284, 0.7525], ["Mg", 0.3847, 0.2347, 0.8779], ["Zn", 0.1992, 0.0652, 0.6125], ["O", 0.7128, 0.2176, 0.2914], ["Zn", 0.6005, 0.0763, 0.1922], ["Zn", 0.0858, 0.2166, 0.7865], ["O", 0.1301, 0.0577, 0.2469], ["O", 0.0346, 0.3466, 0.715], ["O", 0.1234, 0.8129, 0.6698], ["Mg", 0.5835, 0.629, 0.5322], ["Mg", 0.44, 0.0156, 0.0208], ["O", 0.7309, 0.3087, 0.0701], ["O", 0.6187, 0.7952, 0.5706], ["O", 0.3406, 0.7076, 0.2122], ["Mg", 0.598, 0.8305, 0.4041], ["Mg", 0.7712, 0.1877, 0.4369], ["O", 0.834, 0.328, 0.4966], ["Mg", 0.5958, 0.4137, 0.788], ["Mg", 0.5813, 0.2504, 0.0402], ["O", 0.9243, 0.8635, 0.2225], ["O", 0.1553, 0.8153, 0.1161], ["O", 0.6619, 0.766, 0.8515], ["O", 0.5873, 0.0888, 0.0154], ["O", 0.313, 0.6447, 0.7248], ["O", 0.8275, 0.7434, 0.7011], ["Zn", 0.312, 0.8409, 0.1176], ["Zn", 0.1916, 0.0047, 0.3843], ["O", 0.0331, 0.4531, 0.4992], ["Zn", 0.4132, 0.966, 0.2953], ["O", 0.7396, 0.573, 0.5158], ["O", 0.8061, 0.7679, 0.026], ["Mg", 0.5589, 0.2263, 0.5967], ["Mg", 0.2691, 0.6383, 0.8869], ["O", 0.4575, 0.8534, 0.0374], ["O", 0.9484, 0.1651, 0.1316], ["Zn", 0.7292, 0.0483, 0.6479], ["Zn", 0.9617, 0.4591, 0.8144], ["Zn", 0.7977, 0.1784, 0.1585], ["Zn", 0.093, 0.5903, 0.4387], ["Mg", 0.9319, 0.3952, 0.6079], ["O", 0.4411, 0.2011, 0.7111], ["O", 0.085, 0.2872, 0.3583], ["Mg", 0.3845, 0.3167, 0.1672], ["Mg", 0.3398, 0.2127, 0.4202], ["O", 0.018, 0.6254, 0.1019], ["Zn", 0.9782, 0.3168, 0.0729], ["Mg", 0.7274, 0.581, 0.3569], ["Zn", 0.0843, 0.7148, 0.79], ["Mg", 0.0871, 0.5221, 0.0059], ["Zn", 0.5188, 0.4859, 0.9867], ["O", 0.5163, 0.3385, 0.9168], ["O", 0.2333, 0.2091, 0.5442], ["O", 0.8531, 0.6311, 0.2709], ["Zn", 0.5726, 0.2858, 0.325], ["O", 0.2367, 0.5889, 0.0344], ["Mg", 0.0155, 0.9229, 0.7186], ["O", 0.0405, 0.2305, 0.9355], ["Zn", 0.1859, 0.2937, 0.9841], ["O", 0.0945, 0.9801, 0.5149], ["Zn", 0.3822, 0.9376, 0.5192], ["O", 0.2226, 0.795, 0.8762], ["O", 0.8385, 0.9978, 0.9405], ["O", 0.1284, 0.5489, 0.2879], ["O", 0.9917, 0.8305, 0.858], ["O", 0.1764, 0.8424, 0.3545], ["Zn", 0.9759, 0.5337, 0.2281], ["O", 0.5695, 0.6635, 0.1098], ["Zn", 0.7803, 0.8351, 0.5784], ["O", 0.6608, 0.1205, 0.5334], ["Mg", 0.3063, 0.5792, 0.5782], ["O", 0.4528, 0.4682, 0.1339], ["Mg", 0.223, 0.0869, 0.1163], ["Zn", 0.1772, 0.4407, 0.7451], ["O", 0.3478, 0.9987, 0.1538], ["O", 0.6558, 0.331, 0.6739], ["Zn", 0.9499, 0.0255, 0.5084], ["Zn", 0.7236, 0.4261, 0.5734], ["O", 0.5119, 0.2194, 0.1885], ["O", 0.1254, 0.0181, 0.9986], ["Zn", 0.4593, 0.62, 0.7555]]}, "run_times": ["r²SCAN and HSE06 on the channel's crystal in our DFT code (8 atoms): 8 s on 16 vCPUs (Intel Xeon).", "melt, quench and vibrations of the glass with PET-MAD, 6 runs (140 atoms): 3,059 to 4,042 s each on 4 vCPUs (AMD EPYC).", "r²SCAN relaxation of the glass in our DFT code, 6 runs (140 atoms): 159 to 764 s each on 16 vCPUs (AMD EPYC, Intel Xeon).", "levels of the glass in our DFT code, once with HSE06 and twice with dielectric-dependent PBE0, 6 runs (140 atoms): 605 to 1,237 s each on 16 vCPUs (AMD EPYC, Intel Xeon).", "melt and quench of the insulator on the channel with PET-MAD, 10 runs (310 atoms): 1,336 to 2,126 s each on 16 vCPUs (AMD EPYC).", "r²SCAN relaxation of the stack in our DFT code, 10 runs (406 atoms): 309 to 1,459 s each on 16 vCPUs (AMD EPYC, Intel Xeon)."]}